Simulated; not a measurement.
{"material": "amorphous SiO₂/largely crystalline HfO₂ with an oxide layer of Ge, at 10.9×10¹⁴ cations/cm²", "family": "thinner and thicker dipole layers between amorphous silica and largely crystalline hafnia", "design": {"dopant": "Ge", "codopant": null, "share": 50, "cations": 12}, "added_cations_1e14_per_cm2": {"Ge": 10.88}, "method": "Learned potentials made this structure. NEP89 quenched the two films, and PET-MAD relaxed them, and then, with every mass set to 25 u, melted the middle of the stack at 5000 K, held it at 3200 K for 4.5 ps, cooled it to 1400 K in 9 ps and then to 100 K, and relaxed it. r²SCAN at 500 eV (PAW, Γ point, dipole correction) then relaxed it for up to 12 steps, towards 0.12 eV/Å. Atoms tagged 0 stayed where the potentials put them, and those tagged 2 moved as one body. The undoped stacks' and crystalline oxides' values were calculated beforehand in the DFT code, with the same PAW files. A threshold shift is the vacuum step of a blank, which is the same stack with a layer of HfO₂, less this stack's. The blank's layer has as many cations as this one. What HSE06 adds to the blank is taken from a blank with eight. No cell was tested for whether bonds still join the silica to the hafnia.", "check_against_measurements": "At this dose the method failed its check. With La, Al and Y, mean shifts from the blank were 0.37 V off, where predicting no shift gives 0.29, though the three came out in the measured order. From the stack with no layer, which wasn't the check's zero, they were 0.20 V off. The measured values were interpolated or scaled from other doses, and the other elements and quantities are unchecked at this one. No measured shift was compared for Ge.", "limits": "There is no silicon channel, gate metal or fixed charge, and the layer was put at the interface by hand. The potentials have no explicit long-range electrostatics. PET-MAD's energies favour large dipoles more than r²SCAN's do, so it probably exaggerates differences between layers. The slab's free faces can set its gap. The melt's height is fixed by an assumed volume for each oxide, which the added thickness mostly repeats.", "note": "This is one small glass. Its step scatters from glass to glass by 0.6 to 1.2 V, depending on the layer, so only the mean of many is a prediction. A state's shares are as the DFT code divides it among the atoms, and another division would give other shares.", "zero_of_the_shifts": "The blank only adds HfO₂ to HfO₂, which should shift nothing, yet its vacuum step lies 0.41 ± 0.05 V from that of the stack with no layer, for an unknown cause. So the zero of these shifts is unsure by about that much, and those from the blank were mostly more negative than the measured ones. This layer's mean shift is negative from the blank and positive from the stack with no layer, so the calculation doesn't show which way it moves a threshold.", "threshold_shift_of_all_cells_V": {"mean": -0.323, "standard_error": 0.074, "cells": 127, "mean_from_the_stack_with_no_layer": 0.088}, "r2SCAN": {"vacuum_step_hafnia_less_silica_eV": -0.18, "slab_gap_eV": 2.552, "highest_filled_state_shares": {"O": 0.96, "Si": 0.0, "Hf": 0.03, "Ge": 0.01}, "lowest_empty_state_shares": {"O": 0.55, "Si": 0.08, "Hf": 0.0, "Ge": 0.37}, "threshold_shift_V": -0.888, "largest_force_left_eV_per_angstrom": 0.073, "dopants": {"Ge": {"effective_coordination_number": 4.11, "oxygen_bond_angstrom": 1.764, "share_of_its_oxygens_on_Si": 0.24, "share_of_its_oxygens_on_Hf": 0.47}}, "Si_O_Si_bridges": 43, "oxygens_on_one_Si": 10, "O_O_bonds": 0}, "structure_from_the_learned_potentials": {"cell_angstrom": [10.5, 10.5, 31.0], "elements": "O O Si O Si O Si O O O O Si O Si O O Si O O O O O O Si O O O O Si O O O Si Si Si O O Si O O Si O Si O O Si Si O O Si O Si Si O Si Si O O O O O O O O O O O Si O O Si Si Hf O O Hf O Hf Hf O O O O O O Hf O Hf O O O O O Hf Hf O Hf Hf O O Hf Hf O O Hf Hf Hf O O Hf O Hf O O O O O O Hf Hf O O O Hf O Hf O O O O O O O O O O O O Hf O O O Hf Hf Ge O Ge O Ge O O Ge O Ge O O O O O O Ge O O O O O Ge O Ge O O O Ge Ge O O O Ge O Ge", "tags": "111000110001001010101111110011110111101001001100010100001011100110110101222222112212222211212222122111211211212111222212121211211121111121121121111111111111111111111111111111111111", "positions_angstrom": [[0.167, 5.192, 13.592], [3.84, 5.278, 10.455], [1.704, 5.728, 13.498], [10.055, 2.446, 9.267], [4.059, 4.326, 6.317], [10.076, 6.903, 8.109], [1.569, 8.046, 11.326], [8.682, 9.953, 12.864], [9.13, 8.247, 6.23], [6.52, 6.773, 8.072], [8.006, 0.011, 6.162], [4.475, 9.306, 10.885], [5.602, 4.932, 6.251], [1.937, 6.441, 6.009], [1.247, 7.174, 10.01], [5.473, 0.71, 6.9], [9.043, 5.288, 13.542], [7.048, 4.171, 8.304], [8.389, 5.612, 14.973], [9.766, 10.467, 8.015], [9.154, 0.377, 10.488], [5.508, 8.291, 10.156], [4.401, 0.257, 10.127], [3.324, 1.361, 9.758], [7.303, 2.931, 10.767], [0.277, 8.984, 11.496], [3.003, 5.303, 5.471], [2.064, 6.485, 7.635], [9.856, 10.265, 11.827], [8.707, 6.451, 12.417], [1.626, 3.972, 9.416], [2.246, 9.672, 13.726], [3.913, 1.186, 6.744], [8.195, 6.28, 10.911], [7.501, 4.271, 9.871], [2.948, 8.789, 10.936], [1.765, 6.983, 12.496], [9.46, 9.825, 6.525], [8.238, 3.959, 13.015], [7.665, 1.368, 8.357], [1.809, 9.397, 6.267], [8.067, 7.677, 10.094], [6.841, 5.403, 7.249], [6.835, 9.361, 8.276], [6.989, 9.721, 14.679], [0.858, 2.748, 10.158], [6.793, 7.977, 9.131], [0.389, 10.054, 5.742], [3.007, 0.001, 6.034], [7.082, 2.996, 12.408], [3.948, 2.685, 6.025], [3.203, 4.258, 9.331], [1.074, 7.456, 8.47], [0.328, 6.162, 5.704], [9.141, 1.09, 9.032], [9.542, 6.713, 6.582], [2.802, 4.582, 12.932], [3.537, 4.511, 7.798], [3.905, 2.904, 10.114], [7.137, 1.556, 13.104], [8.951, 5.05, 10.079], [3.166, 1.264, 8.189], [1.465, 8.93, 7.83], [0.778, 3.134, 11.724], [4.73, 5.488, 15.325], [2.218, 7.992, 5.505], [2.884, 1.648, 12.656], [7.898, 0.354, 13.975], [8.254, 5.712, 6.469], [1.772, 1.375, 10.2], [6.946, 0.243, 7.406], [1.268, 2.048, 12.864], [9.843, 8.815, 25.091], [2.84, 2.318, 23.522], [8.088, 4.722, 25.518], [8.092, 0.908, 24.003], [9.838, 2.32, 23.52], [4.59, 0.908, 24.006], [2.879, 7.306, 21.389], [1.036, 0.964, 21.831], [2.84, 7.566, 23.506], [1.091, 9.96, 25.523], [1.584, 6.346, 17.95], [8.094, 9.964, 25.524], [9.842, 5.038, 23.703], [6.342, 8.817, 25.095], [6.34, 10.292, 23.714], [1.093, 6.153, 23.986], [8.051, 1.516, 21.808], [6.946, 4.051, 20.15], [4.588, 9.963, 25.529], [2.647, 8.434, 16.222], [9.846, 7.566, 23.503], [2.842, 3.571, 25.104], [6.341, 3.574, 25.099], [8.089, 2.278, 25.475], [2.479, 3.627, 20.94], [9.84, 3.572, 25.102], [9.843, 10.292, 23.708], [4.593, 0.527, 14.743], [7.866, 0.02, 20.029], [8.264, 5.538, 19.92], [4.593, 2.276, 25.479], [9.729, 0.69, 20.103], [6.228, 7.722, 21.414], [1.092, 0.907, 24.002], [10.101, 2.311, 21.437], [4.342, 8.834, 21.762], [1.091, 7.517, 25.462], [5.674, 8.067, 18.152], [1.092, 4.716, 25.519], [10.056, 7.882, 21.467], [6.584, 1.613, 19.557], [1.26, 8.843, 20.971], [6.341, 5.039, 23.698], [8.094, 7.524, 25.457], [6.337, 2.319, 23.519], [2.843, 5.036, 23.705], [1.191, 0.101, 19.769], [8.092, 6.157, 23.984], [2.218, 0.754, 16.062], [4.593, 4.72, 25.52], [5.344, 9.644, 17.064], [2.841, 8.814, 25.094], [0.869, 3.782, 21.963], [7.242, 3.102, 18.26], [1.087, 2.273, 25.476], [6.745, 6.881, 19.622], [0.039, 9.522, 15.654], [4.78, 8.076, 14.637], [6.343, 7.569, 23.505], [1.017, 6.547, 21.953], [2.622, 5.492, 20.252], [4.99, 0.921, 21.781], [1.344, 2.433, 19.7], [8.182, 8.917, 21.281], [4.595, 7.523, 25.457], [5.927, 9.396, 19.932], [6.143, 2.595, 21.393], [2.841, 10.291, 23.71], [5.521, 3.603, 12.604], [4.397, 3.431, 21.339], [4.592, 6.155, 23.985], [9.432, 0.14, 16.864], [1.739, 9.666, 15.442], [8.084, 5.046, 17.856], [3.196, 6.112, 18.599], [2.221, 6.194, 14.93], [0.018, 2.694, 18.35], [0.306, 0.812, 12.578], [8.137, 9.876, 18.179], [0.276, 7.441, 18.164], [4.821, 9.791, 12.387], [3.631, 0.178, 13.356], [9.537, 3.605, 19.658], [4.714, 6.393, 21.898], [8.128, 6.331, 21.793], [1.004, 2.614, 14.336], [3.792, 4.51, 18.096], [0.489, 9.119, 18.454], [8.239, 6.28, 16.564], [0.9, 3.442, 17.008], [8.729, 0.994, 15.184], [9.846, 6.881, 19.652], [8.861, 2.187, 17.586], [3.391, 3.136, 15.626], [5.402, 9.572, 15.333], [3.87, 7.542, 19.534], [4.475, 4.199, 16.463], [6.92, 7.341, 16.81], [6.729, 5.489, 10.724], [5.932, 3.303, 16.867], [3.686, 7.031, 15.548], [4.122, 4.265, 11.886], [0.469, 0.988, 17.927], [3.204, 0.154, 19.646], [4.249, 6.91, 17.286], [1.838, 2.443, 15.878], [9.725, 7.134, 16.828], [4.469, 10.194, 20.678]]}, "structure_after_r2SCAN": {"cell_angstrom": [10.5, 10.5, 31.0], "elements": "O O Si O Si O Si O O O O Si O Si O O Si O O O O O O Si O O O O Si O O O Si Si Si O O Si O O Si O Si O O Si Si O O Si O Si Si O Si Si O O O O O O O O O O O Si O O Si Si Hf O O Hf O Hf Hf O O O O O O Hf O Hf O O O O O Hf Hf O Hf Hf O O Hf Hf O O Hf Hf Hf O O Hf O Hf O O O O O O Hf Hf O O O Hf O Hf O O O O O O O O O O O O Hf O O O Hf Hf Ge O Ge O Ge O O Ge O Ge O O O O O O Ge O O O O O Ge O Ge O O O Ge Ge O O O Ge O Ge", "tags": "111000110001001010101111110011110111101001001100010100001011100110110101222222112212222211212222122111211211212111222212121211211121111121121121111111111111111111111111111111111111", "positions_angstrom": [[0.148, 5.174, 13.536], [3.855, 5.271, 10.446], [1.685, 5.704, 13.486], [10.055, 2.446, 9.267], [4.059, 4.326, 6.317], [10.076, 6.903, 8.109], [1.564, 8.04, 11.332], [8.664, 9.917, 12.844], [9.13, 8.247, 6.23], [6.52, 6.773, 8.072], [8.006, 0.011, 6.162], [4.462, 9.291, 10.881], [5.602, 4.932, 6.251], [1.937, 6.441, 6.009], [1.222, 7.176, 10.009], [5.473, 0.71, 6.9], [9.029, 5.257, 13.541], [7.048, 4.171, 8.304], [8.405, 5.535, 14.991], [9.766, 10.467, 8.015], [9.167, 0.38, 10.489], [5.503, 8.29, 10.143], [4.395, 0.243, 10.124], [3.322, 1.349, 9.761], [7.289, 2.919, 10.758], [0.295, 9.009, 11.495], [3.003, 5.303, 5.471], [2.064, 6.485, 7.635], [9.852, 10.269, 11.841], [8.654, 6.435, 12.44], [1.637, 3.957, 9.413], [2.194, 9.529, 13.69], [3.913, 1.186, 6.744], [8.165, 6.274, 10.928], [7.484, 4.269, 9.879], [2.939, 8.764, 10.896], [1.765, 6.956, 12.479], [9.46, 9.825, 6.525], [8.242, 3.925, 12.995], [7.665, 1.368, 8.357], [1.809, 9.397, 6.267], [8.058, 7.669, 10.099], [6.841, 5.403, 7.249], [6.835, 9.361, 8.276], [6.888, 9.605, 14.522], [0.865, 2.736, 10.157], [6.793, 7.977, 9.131], [0.389, 10.054, 5.742], [3.007, 0.001, 6.034], [7.083, 2.961, 12.408], [3.948, 2.685, 6.025], [3.213, 4.246, 9.335], [1.074, 7.456, 8.47], [0.328, 6.162, 5.704], [9.141, 1.09, 9.032], [9.542, 6.713, 6.582], [2.801, 4.565, 12.913], [3.537, 4.511, 7.798], [3.904, 2.889, 10.112], [7.13, 1.521, 13.1], [8.928, 5.049, 10.095], [3.166, 1.264, 8.189], [1.465, 8.93, 7.83], [0.787, 3.113, 11.72], [4.652, 5.373, 15.376], [2.218, 7.992, 5.505], [2.849, 1.565, 12.684], [7.842, 0.272, 13.964], [8.254, 5.712, 6.469], [1.766, 1.354, 10.188], [6.946, 0.243, 7.406], [1.26, 2.044, 12.886], [9.962, 8.704, 25.144], [2.958, 2.206, 23.575], [8.207, 4.61, 25.57], [8.211, 0.796, 24.055], [9.957, 2.208, 23.572], [4.709, 0.796, 24.058], [2.972, 7.215, 21.45], [1.148, 0.857, 21.868], [2.959, 7.454, 23.559], [1.21, 9.848, 25.576], [1.69, 6.24, 18.01], [8.213, 9.852, 25.576], [9.961, 4.927, 23.756], [6.461, 8.705, 25.148], [6.459, 10.181, 23.766], [1.212, 6.042, 24.038], [8.159, 1.392, 21.852], [7.032, 3.953, 20.198], [4.707, 9.852, 25.581], [2.614, 8.362, 16.236], [9.965, 7.454, 23.556], [2.961, 3.46, 25.157], [6.46, 3.463, 25.152], [8.208, 2.166, 25.528], [2.579, 3.511, 20.955], [9.959, 3.46, 25.154], [9.962, 10.181, 23.76], [4.515, 0.399, 14.788], [7.965, -0.073, 20.112], [8.324, 5.448, 19.964], [4.712, 2.164, 25.532], [9.834, 0.57, 20.145], [6.299, 7.637, 21.469], [1.21, 0.795, 24.054], [10.215, 2.194, 21.487], [4.432, 8.751, 21.816], [1.21, 7.406, 25.514], [5.765, 7.991, 18.188], [1.211, 4.604, 25.572], [10.14, 7.739, 21.52], [6.683, 1.512, 19.613], [1.331, 8.719, 20.975], [6.46, 4.928, 23.75], [8.213, 7.412, 25.51], [6.456, 2.207, 23.572], [2.962, 4.924, 23.758], [1.275, -0.035, 19.777], [8.211, 6.045, 24.036], [2.086, 0.666, 15.904], [4.712, 4.609, 25.572], [5.442, 9.544, 17.051], [2.96, 8.703, 25.146], [0.986, 3.668, 21.991], [7.321, 2.993, 18.311], [1.206, 2.161, 25.529], [6.833, 6.798, 19.674], [-0.034, 9.388, 15.641], [4.729, 7.962, 14.649], [6.462, 7.457, 23.558], [1.122, 6.445, 22.002], [2.734, 5.399, 20.32], [5.128, 0.806, 21.825], [1.43, 2.324, 19.717], [8.265, 8.81, 21.341], [4.714, 7.411, 25.51], [6.01, 9.305, 19.963], [6.245, 2.502, 21.451], [2.96, 10.179, 23.763], [5.528, 3.592, 12.597], [4.497, 3.31, 21.371], [4.711, 6.043, 24.037], [9.439, 0.042, 16.902], [1.661, 9.529, 15.407], [8.166, 4.938, 17.899], [3.299, 6.036, 18.672], [2.183, 6.146, 14.927], [0.081, 2.564, 18.393], [0.254, 0.832, 12.632], [8.214, 9.761, 18.254], [0.36, 7.313, 18.199], [4.772, 9.754, 12.391], [3.561, 0.082, 13.389], [9.593, 3.453, 19.692], [4.823, 6.301, 21.953], [8.285, 6.211, 21.837], [1.043, 2.696, 14.33], [3.88, 4.436, 18.173], [0.579, 8.995, 18.449], [8.318, 6.164, 16.607], [0.908, 3.343, 17.035], [8.624, 0.855, 15.233], [9.927, 6.77, 19.679], [8.917, 2.072, 17.601], [3.458, 2.94, 15.764], [5.374, 9.453, 15.326], [3.996, 7.45, 19.601], [4.505, 4.087, 16.535], [7.01, 7.236, 16.856], [6.699, 5.486, 10.718], [5.998, 3.254, 16.933], [3.653, 6.937, 15.604], [4.139, 4.283, 11.895], [0.521, 0.863, 17.948], [3.292, 0.07, 19.696], [4.292, 6.881, 17.323], [1.835, 2.381, 15.879], [9.839, 6.955, 16.847], [4.561, 10.104, 20.718]]}, "run_times": ["melt and quench of 2 cells with the learned potential PET-MAD, 64 runs (180 atoms): 3,212 to 9,440 s each on 4 vCPUs (AMD EPYC, Intel Xeon).", "r²SCAN relaxation, 128 runs (180 atoms): 86 to 940 s each on 16 vCPUs (AMD EPYC, Intel Xeon).", "HSE06 single point, 4 runs (180 atoms): 495 to 1,134 s each on 16 vCPUs (AMD EPYC)."]}